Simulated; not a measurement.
{"title": "HCl breaking the Ti–N back bond of (*N)₂TiF₂, on β-Si₃N₄(0001) with 6.0 NH₂ and 6.0 NH per nm² (after 1 HF)", "sort": "cleavage of a back bond", "process": "chemical etching, by neutral molecules or atoms in a vacuum, with no ions, light or solvent", "equation": "(*N)₂TiF₂ + HCl(g) → (*N)TiClF₂ + *NH", "notation": "A star marks an atom that is bound to the rest of the solid, a dot a dangling bond, and (g) one molecule or atom in the gas.", "surface": "β-Si₃N₄(0001) with 6.0 NH₂ and 6.0 NH per nm². Ti took the place of the reacting Si atom. On the reacting Ti atom, F took the place of NH₂. The surface had already been through (*N)₂(*NH)TiF + HF(g) → (*N)₂TiF₂···*NH₂. Each earlier step gave the lowest such product that a search found, whatever its barrier. The reacting atom also has a dative bond to *NH₂, which the step's equation leaves out.", "molecules": ["HCl, hydrogen chloride"], "series": [{"series": "A molecule breaks one of a surface atom's bonds (the proton's relay: none; the surface: β-Si₃N₄(0001) with 6.0 NH₂ and 6.0 NH per nm²; the site: 1; the bond: to *N (a back bond); the atom's end groups: F₂; the atom's bonds to the solid: 2; the earlier steps: 1 × HF; the reacting element: Ti)", "what_changes": "the etchant", "here": "HCl"}, {"series": "A molecule breaks one of a surface atom's bonds (the etchant: HCl; the proton's relay: none; the surface: β-Si₃N₄(0001) with 6.0 NH₂ and 6.0 NH per nm²; the site: 1; the bond: to *N (a back bond); the atom's end groups: F₂; the atom's bonds to the solid: 2; the earlier steps: 1 × HF)", "what_changes": "the reacting element", "here": "Ti"}, {"series": "A molecule breaks one of a surface atom's bonds (the etchant: HCl; the proton's relay: none; the surface: β-Si₃N₄(0001) with 6.0 NH₂ and 6.0 NH per nm²; the site: 1; the atom's end groups at first: F; the reacting element: Ti; the kind of bond: one to the solid; the earlier steps' gas: HF)", "what_changes": "the number of earlier steps on that atom", "here": "1, (*N)₂TiF₂, bond to *N (a back bond)"}], "method": {"slab": "The slab was cut from the bulk crystal, with five atomic planes. Its lowest layers are held at the bulk's places, and their cut bonds are capped with H. Its top was annealed with the learned potential PET-MAD-S 1.6, and r²SCAN+rVV10 then chose among several forms. For this record DFT relaxed all but the 60 held atoms of the slab's 159 (TiSi₄₄N₆₈H₄₄F₂), in a periodic cell of 13.16 by 13.16 Å at 120° (1.50 nm²) that is 25 Å high. The cell's sides and the held atoms' places were set beforehand, with our DFT code, another plane-wave PAW code.", "dft": "Plane-wave PAW DFT in VASP 6.6.1, with a cutoff of 500 eV, the Γ point alone, Gaussian smearing of 0.01 eV and a dipole correction. Each gas is one molecule in a box, at the same cutoff. The PAW datasets are VASP's Cl_h, F_GW_new, H_GW, N_GW_new, Si and Ti_sv_GW, whose projectors are applied in real space on slabs. Structures were converged on r²SCAN+rVV10's own forces, to 0.03 eV/Å unless a doubt says otherwise, by our optimiser, in which a learned potential only chooses the next point. Each energy is then a single point from a fresh start, with its total moment held at a whole number. Where a closed shell on a slab had orbitals that polarise easily, or a narrow gap, a start with opposed moments was tried too, and a triplet if that won, if the gap was narrow or, in r²SCAN+rVV10, if one atom had filled and empty levels close together. A molecule with a small gap was tried at other total moments. Other methods began from r²SCAN+rVV10's moments, and on a slab kept an open shell's total. The lowest state is given, and that search can miss a lower one. The values in HSE06-D3(BJ), rev-vdW-DF2 and RPBE are such single points on r²SCAN+rVV10's structures, and not those methods' own minima or saddles. RPBE has no dispersion term, so can put a state that dispersion binds, as it does a large adsorbed molecule, far too high. Short launches in RPBE start each run, seed its spins, and print the charges of r²SCAN+rVV10's orbitals, which they then hold still. Their energies and forces, of which VASP can warn, aren't used. HSE06's exact exchange is on VASP's coarser grid (PRECFOCK = Fast), which by an estimate puts about 1% of such cases off by 0.02 to 0.05 eV, or over 10% of a small value.", "search": "Paths were searched with the potential PET-MAD (PET-MAD-S 1.6, learned from r²SCAN without spin), with D3(BJ) added. From 2 choices of reacting atoms it relaxed 351 poses with the bonds half made, tried to climb from 31 of them to saddles, and drove the bonds from 78 other starts, and found 28 paths, repeats included. One of the lowest paths was then tried in DFT. A path, or another reaction altogether, may exist. Beside those counts, a second search from 27 new starts, with another learned potential, offered DFT no further path.", "zero_point_terms": "They are harmonic, from the vibrations of 12 atoms at and around the reacting bonds, with all the others held. DFT's are from central differences of 0.03 Å, which soften the turning of an X–H, so that a free H₂'s or HF's reads up to about 200i cm⁻¹. "}, "known_errors": ["Where 17 saddles from the same search were set against experiments, mostly for small molecules on silicon and metals, r²SCAN+rVV10's energy from the gas was off by 0.38 eV on average (70% of their mean size), and too low in 16. Against seven measured activation energies of eliminations from silanes, halodisilanes and germanes in the gas, r²SCAN+rVV10 with zero-point terms was off by 0.18 eV on average (8%), and missed our mark on the changes between like reactions (0.28 eV off, or about 100% of their mean size). On those molecules ωB97M-V (7%) and CCSD(T) (5%) met our marks. The highest step of one atom's removal didn't predict the measured activation energies of eight whole etches of Si and SiO₂, and missed our mark. Three of those, all by halogens or their atoms, had a stage for which no path to a stable product was found, and the other five were off by 0.8 eV on average (about 80%). These checks, and any counts of repeated searches, are from calculations in our DFT code, another code. The quickest 26 of 28 steps that were searched afresh in both codes had the same sort of outcome, though in one a search found only a part of the path. Their r²SCAN+rVV10 barriers and other energies differed by a mean 0.018 eV (under 2%), and by at most 0.05 eV but for two reaction energies (0.13 and 0.28 eV), whose searches probably found different products. The other 2 weren't compared.", "In a random 44 steps with a whole barrier, a harder search from another seed moved that by a mean 0.04 eV (3%), and lowered no highest saddle by over 0.05 eV, but in two it found only a barrier 0.3 or 0.5 eV (5 or 48%) higher. Of eight with a partial or stray path, it lowered one by 1.05 eV (75% of those barriers' mean). Of 11 with no barrier, it gave a saddle in one. ", "Energies are electronic ones, extrapolated to no smearing, with no zero-point, thermal or entropy terms and no spin–orbit coupling. They hold for this slab and coverage, and the slab's size wasn't varied for this case.", "A surface that earlier steps prepared may not be in its lowest form. "], "doubts": ["The crystal's own narrow channels run straight through the slab, to its held back.", "Some of these results are doubtful; see the notes after them."], "reacting_bonds": {"mechanism_searched": "The reacting Ti atom gains Cl, and the N atom from which it parts gains H.", "where_the_product's_search_began": "directly", "bonds_to_form": ["Ti85–Cl160", "N79–H161"], "bonds_to_break": ["Cl160–H161", "Ti85–N79"]}, "outcome": "No path for this step was found, so the barrier is unknown. The search ended thus: “It reacted in another way first.” The product is the lowest that a separate search with the potential found, relaxed by DFT. ", "values": [{"quantity": "barrier", "definition": "No path was found.", "eV": null}, {"quantity": "adsorption energy"}, {"quantity": "reaction energy", "definition": "The energy of the surface after the step less that of the reactants apart. It's negative where the step releases energy.", "eV": {"r²SCAN+rVV10": -1.37, "HSE06-D3(BJ)": -1.28, "rev-vdW-DF2": -1.26, "RPBE": -0.98}, "agreement": "The slab's 3 methods with dispersion agree on the sign, and span 0.11 eV, or 8% of r²SCAN+rVV10's value. RPBE, without dispersion, has the same sign as r²SCAN+rVV10.", "zero_point_term_to_add_eV": {"r²SCAN+rVV10": 0.15}}], "states": {"about": "All of these are r²SCAN+rVV10's, unless a key names another method. An atom's number is its place in the cell, and a bonded neighbour is any atom within about 1.3 times the sum of the covalent radii, which at a saddle can be a mere contact. Energies count from the surface before the step, with any arriving gas far away. Stiff vibrations are the harmonic ones above 1300 cm⁻¹, of the atoms around the reacting bonds alone. A slab's gap and edges are those of the whole thin slab at its k-points, surface states and underside included, so they aren't the material's own. Where a molecule has no bound empty level, its LUMO is a state of its box. The dipole is the whole cell's, and is positive where its positive end is on top. Bader's charges are from VASP's smooth valence density, in basins that critic2 found, and in tests lay up to 0.23 e from those of our DFT code (about 6% of Si's, and 10% of H's). ", "in_order": [{"state": "the surface before the step", "is": "a minimum", "lengths_Å": {"Ti85–N79": 1.93}, "stiff_vibrations_per_cm": [1633, 3184, 3283], "bonded_neighbours_Å": {"N79": "Si67 1.72, Si43 1.73, Ti85 1.93", "Ti85": "F157 1.85, F158 1.89, N79 1.93, N94 1.96, N99 2.13"}, "bader_charges_e": {"N79": -2.05, "Ti85": 2.25}, "gap_eV": {"r²SCAN+rVV10": 2.51, "HSE06-D3(BJ)": 3.66}, "band_edges_from_the_vacuum_eV": {"r²SCAN+rVV10": {"highest_filled": -4.66, "lowest_empty": -2.15}, "HSE06-D3(BJ)": {"highest_filled": -5.26, "lowest_empty": -1.59}}, "dipole_e_Å": 0.41}, {"state": "the arriving gas", "is": "a molecule of HCl", "lengths_Å": {"Cl160–H161": 1.28}, "stiff_vibrations_per_cm": [2979], "bonded_neighbours_Å": {"Cl160": "H161 1.28", "H161": "Cl160 1.28"}, "bader_charges_e": {"Cl160": -0.3, "H161": 0.3}, "homo_lumo_gap_eV": {"r²SCAN+rVV10": 7.79, "HSE06-D3(BJ)": 8.3}}, {"state": "the adsorbed complex", "is": "a minimum off the path, the lowest that was found with the gas whole, which may lie at another site", "lengths_Å": {"Cl160–H161": 1.32, "H161–F157": 1.67, "Cl160–F157": 2.98}, "stiff_vibrations_per_cm": [1632, 2432, 3172, 3253], "bonded_neighbours_Å": {"F157": "Ti85 1.91", "Cl160": "H161 1.32", "H161": "Cl160 1.32"}, "bader_charges_e": {"F157": -0.74, "Cl160": -0.46, "H161": 0.43, "sum over the atoms from the gas": -0.02}, "gap_eV": {"r²SCAN+rVV10": 2.36, "HSE06-D3(BJ)": 3.51}, "dipole_e_Å": 0.07}, {"state": "the surface after the step", "is": "a minimum", "energy_eV": -1.37, "lengths_Å": {"Ti85–Cl160": 2.28, "N79–H161": 1.02, "Cl160–H161": 3.04, "Ti85–N79": 3.94}, "stiff_vibrations_per_cm": [1566, 3314, 3396, 3422], "bonded_neighbours_Å": {"N79": "H161 1.02, Si43 1.70, Si67 1.71", "Ti85": "F157 1.80, F158 1.83, N94 1.95, N148 2.20, N99 2.46, Cl160 2.28", "Cl160": "Ti85 2.28", "H161": "N79 1.02"}, "bader_charges_e": {"N79": -2.02, "Ti85": 2.27, "Cl160": -0.64, "H161": 0.47, "sum over the atoms from the gas": -0.17}, "gap_eV": {"r²SCAN+rVV10": 1.97, "HSE06-D3(BJ)": 3.11}, "band_edges_from_the_vacuum_eV": {"r²SCAN+rVV10": {"highest_filled": -5.15, "lowest_empty": -3.18}, "HSE06-D3(BJ)": {"highest_filled": -5.75, "lowest_empty": -2.64}}, "dipole_e_Å": 0.01, "other_bonds_since_the_reactants": "Ti85–N148 formed"}]}, "structures": {"about": "Positions in Å of the reacting groups and the atoms that hold them, with the vacuum along +z. The minima and saddles are r²SCAN+rVV10's. The slab is periodic in its plane, so two bonded atoms may be printed a cell apart.", "the surface before the step": "Si43 1.51 2.20 10.13; Si67 2.69 -0.22 11.53; N79 1.94 1.32 11.55; Ti85 1.67 1.85 13.40; N94 2.16 3.74 13.25; N99 -0.31 2.54 13.01; N148 0.12 5.09 14.40; F157 2.99 1.37 14.61; F158 0.59 0.87 14.60", "the surface after the step": "Si43 1.51 2.21 10.09; Si67 2.68 -0.22 11.55; N79 2.00 1.34 11.46; Ti85 1.25 3.17 14.87; N94 2.21 3.88 13.33; N99 -0.21 2.34 13.07; N148 0.20 5.05 14.42; F157 2.06 4.09 16.18; F158 -0.29 2.69 15.76; Cl160 2.38 1.21 15.18; H161 2.21 1.97 12.24"}, "notes_on_the_results": {"doubts": ["One of the potential's lowest adsorbed complexes reacted as DFT relaxed it, by this step or another, so there may be a way with no barrier."]}, "run_times": ["r²SCAN+rVV10 relaxation in VASP, with the learned potential PET-MAD choosing the steps (157 atoms): 768 s on 16 vCPUs (AMD EPYC).", "r²SCAN+rVV10 single point in VASP, after a rough start in RPBE, 14 runs (157 to 161 atoms): 658 to 1,987 s each on 32 vCPUs (AMD EPYC, Intel Xeon).", "search for the lowest product with the learned potential PET-MAD and D3(BJ), 3 runs (159 to 161 atoms): 357 to 834 s each on 16 vCPUs (AMD EPYC, Intel Xeon).", "r²SCAN+rVV10 relaxation in VASP, with the learned potential PET-MAD choosing the steps, 13 runs (157 to 161 atoms): 304 to 2,672 s each on 32 vCPUs (AMD EPYC, Intel Xeon).", "r²SCAN+rVV10 relaxation of a molecule in VASP, with the learned potential PET-MAD choosing the steps, 2 runs (2 atoms): 57 to 112 s each on 8 vCPUs (AMD EPYC).", "r²SCAN+rVV10 single point of a molecule in VASP, after a rough start in RPBE, 2 runs (2 atoms): 91 to 94 s each on 8 vCPUs (AMD EPYC).", "relaxations with the learned potential PET-MAD and D3(BJ) (159 atoms): 843 s on 8 vCPUs (AMD EPYC).", "search for the step's paths with the learned potential PET-MAD and D3(BJ), 2 runs (161 atoms): 12,585 to 12,829 s each on 16 vCPUs (AMD EPYC, Intel Xeon).", "starts for a second search with the learned potential PET-MAD and D3(BJ), 2 runs (161 atoms): 457 to 459 s each on 8 vCPUs (AMD EPYC).", "searches for saddles and their ends with a learned potential, and not DFT, 2 runs (161 atoms): 114 to 138 s each on one shared H100.", "r²SCAN+rVV10 search for saddles and their ends in VASP, with the learned potential PET-MAD choosing the steps, 2 runs (161 atoms): 15,252 to 26,915 s each on 32 vCPUs (AMD EPYC, Intel Xeon).", "rev-vdW-DF2 single point of a molecule in VASP, after a rough start in RPBE (2 atoms): 48 s on 8 vCPUs (AMD EPYC).", "RPBE single point of a molecule in VASP, after a rough start in RPBE (2 atoms): 26 s on 8 vCPUs (AMD EPYC).", "HSE06-D3(BJ) single point of a molecule in VASP, after a rough start in RPBE (2 atoms): 37 s on 8 vCPUs (AMD EPYC).", "rev-vdW-DF2 single point in VASP, after a rough start in RPBE, 4 runs (159 to 161 atoms): 626 to 870 s each on 16 vCPUs (AMD EPYC, Intel Xeon).", "RPBE single point in VASP, after a rough start in RPBE, 4 runs (159 to 161 atoms): 506 to 741 s each on 16 vCPUs (AMD EPYC, Intel Xeon).", "HSE06-D3(BJ) single point in VASP, after a rough start in RPBE, 4 runs (159 to 161 atoms): 2,554 to 19,979 s each on 32 vCPUs (AMD EPYC, Intel Xeon).", "r²SCAN+rVV10 force constants by finite differences in VASP, 4 runs (159 to 161 atoms): 4,837 to 7,654 s each on 32 vCPUs (AMD EPYC).", "r²SCAN+rVV10 force constants by finite differences in VASP (2 atoms): 359 s on 8 vCPUs (AMD EPYC)."]}